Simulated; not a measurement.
{"formula": "Cu2In2SiS6", "space_group": "Cc", "property": "electric field gradients and quadrupole couplings", "method": {"name": "r²SCAN", "program": "dft", "known_error": "In our tests on 74 crystals, 83 quadrupole couplings of various elements lay typically 10% from the measured ones, and within 25% four times in five, though small ones can be far off."}, "notes": ["The gradients are for atoms at rest. Vzz is the tensor's principal value of largest size. A coupling is the size of eQVzz/h, for the isotope's tabulated quadrupole moment Q (Stone, IAEA, INDC(NDS)-0833, 2021). A site's number counts its element's sites in the structure's order.", "Spin–orbit coupling is left out, which can move the gradients at and beside In. In our tests it moved some heavy elements' by next to nothing, and Bi's in Bi₂Se₃ by over half.", "The remaining notes are on the crystal's structure and ground state.", "r²SCAN puts Cu's and Ag's filled d levels too high, so such a compound's gap is typically 0.6 to 1.1 eV too narrow, and can close."], "caution": "Some of these results are doubtful; see the notes after them.", "structure": {"cell": {"a": 11.919, "b": 6.812, "c": 12.011, "beta": 110.34}, "sites": [["Cu", "4a", 0, 0.1156, 0], ["Cu", "4a", 0.2008, 0.2714, 0.6548], ["In", "4a", 0.0167, 0.3814, 0.3053], ["In", "4a", 0.3416, 0.0711, 0.9984], ["Si", "4a", 0.267, 0.2407, 0.2401], ["S", "4a", 0.0196, 0.2276, 0.4967], ["S", "4a", 0.1906, 0.2607, 0.0536], ["S", "4a", 0.1947, 0.0119, 0.7912], ["S", "4a", 0.2143, 0.5, 0.3048], ["S", "4a", 0.3824, 0.2496, 0.6087], ["S", "4a", 0.4546, 0.242, 0.3069]], "relaxed_in": "r²SCAN", "starting_structure": "a calculated one from the Materials Project"}, "values": {"sites": {"Cu1": {"Vzz_1e21_V_per_m2": -1.47, "asymmetry": 0.36, "Vzz_axis": "at 28° to its shortest bond (to S)", "isotope": "63Cu", "quadrupole_coupling_size_MHz": 7.83, "highest_NQR_line_MHz": 4.0}, "Cu2": {"Vzz_1e21_V_per_m2": 1.33, "asymmetry": 0.77, "Vzz_axis": "at 62° to its shortest bond (to S)", "isotope": "63Cu", "quadrupole_coupling_size_MHz": 7.06, "highest_NQR_line_MHz": 3.86}, "In1": {"Vzz_1e21_V_per_m2": 8.23, "asymmetry": 0.35, "isotope": "115In", "quadrupole_coupling_size_MHz": 154, "highest_NQR_line_MHz": 25.4}, "In2": {"Vzz_1e21_V_per_m2": 4.96, "asymmetry": 0.37, "isotope": "115In", "quadrupole_coupling_size_MHz": 92.6, "highest_NQR_line_MHz": 15.3}, "Si": {"Vzz_1e21_V_per_m2": -0.53, "asymmetry": 0.93}, "S1": {"Vzz_1e21_V_per_m2": -9.4, "asymmetry": 0.04, "isotope": "33S", "quadrupole_coupling_size_MHz": 15.8, "highest_NQR_line_MHz": 7.89}, "S2": {"Vzz_1e21_V_per_m2": -10.1, "asymmetry": 0.3, "isotope": "33S", "quadrupole_coupling_size_MHz": 17.0, "highest_NQR_line_MHz": 8.61}, "S3": {"Vzz_1e21_V_per_m2": -8.03, "asymmetry": 0.61, "isotope": "33S", "quadrupole_coupling_size_MHz": 13.5, "highest_NQR_line_MHz": 7.14}, "S4": {"Vzz_1e21_V_per_m2": -9.89, "asymmetry": 0.35, "isotope": "33S", "quadrupole_coupling_size_MHz": 16.6, "highest_NQR_line_MHz": 8.47}, "S5": {"Vzz_1e21_V_per_m2": -4.83, "asymmetry": 0.94, "isotope": "33S", "quadrupole_coupling_size_MHz": 8.11, "highest_NQR_line_MHz": 4.62}, "S6": {"Vzz_1e21_V_per_m2": -8.5, "asymmetry": 0.69, "isotope": "33S", "quadrupole_coupling_size_MHz": 14.3, "highest_NQR_line_MHz": 7.68}}}, "ground_state": {"method": "r²SCAN", "program": "dft", "energy_above_hull_meV_per_atom": 47, "magnetic_order": "none"}, "notes_on_the_results": {"notes": ["By Löwdin's projections, Cu1's d orbitals hold 9.82 electrons, and dxy + dx²−y² − (dxz + dyz)/2 − dz² is 0.00, with z along the axis of Vzz; Cu2's d orbitals hold 9.83 electrons, and dxy + dx²−y² − (dxz + dyz)/2 − dz² is +0.01, with z along the axis of Vzz. These counts move charge from anions to cations, so they compare only between sites with like neighbours, and to about 0.03 electron. A positive imbalance makes Vzz more positive, but uneven p orbitals, which aren't counted, often outweigh it.", "Where the asymmetry is near 1, Vzz's sign and axis say little."]}, "run_times": {"this_property": ["r²SCAN single point with electric field gradients (22 atoms, 98 k-points): 21 s on 16 vCPUs (AMD EPYC).", "r²SCAN single point (22 atoms, 98 k-points): 25 s on 16 vCPUs (AMD EPYC).", "Together these used 12 vCPU-minutes."]}}